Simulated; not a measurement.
{"material": "amorphous Hf₀.₇Ta₀.₃O₂.₁₅ on Si", "family": "amorphous insulators on silicon, germanium and other cubic channels", "design": {"channel": "Si", "host": "Hf", "guest": "Ta", "share": 0.3, "nitrogen": 0}, "what": "one cell of amorphous Hf₀.₇Ta₀.₃O₂.₁₅", "formula": "Hf23Ta10O71", "method": "Quenched from the melt with the learned potential PET-MAD, which also gave the vibrations, and relaxed with its cell in r²SCAN (our DFT code). The gap with vibrations is from one snapshot, so its difference from the gap at rest is noisy. A gap is at Γ. It passes over one filled level for every 20 anions, and up to as many empty ones that are spread over fewer than ten atoms. The optical permittivity is from r²SCAN in VASP.", "check_against_measurements": {"summary": "This method failed its check, against internal photoemission from one group on 12 channels and photoemission from seven groups on silicon. Between channels, a change in the insulator's conduction edge over the channel's valence edge was 0.68 eV off (root mean square), where 0.5 was allowed and predicting no change gives 0.70. A change of insulator was 0.69 eV off for electrons, against 0.64, and 0.87 for holes, against 0.92. Without silica, both were about twice as far off as predicting no change. Against internal photoemission, the conduction edges of insulators other than silica lay 0.5 eV too low on silicon, on average, and 0.5 eV too high on germanium. Barriers for holes were 0.7 eV too high on average, and Al₂O₃'s and HfO₂'s on silicon 0.9 to 2.3 eV too high. Nine of the alloy channels weren't compared, SiGe among them. The channel's gap, which the barrier for electrons subtracts, is unchecked, as are the density, the permittivity and the bonds.", "properties": {}}, "caveats": ["By our own rule, a cell is partly crystallised if its cations' strongest Bragg peak is over half a perfect crystal's. Glassy ones have 0.15 to 0.4 of it, and some lie between.", "The hybrid's gaps of these glasses can miss those of real films by about 2 eV either way. Silica's is 9.9 eV against a measured 8.9 (Afanas'ev and Stesmans, 2000)."], "quench_ps": 13.8, "partly_crystallised": false, "density_g_cm3": 7.931, "optical_permittivity_zz": 3.985, "gap_ev": {"r2scan": 4.508, "hse06": 5.483, "dielectric_dependent_pbe0": 6.261, "dielectric_dependent_pbe0_with_vibrations": 6.119}, "cations": {"Hf": {"anions_around": 6.217, "median_bond_angstrom": 2.104}, "Ta": {"anions_around": 5.3, "median_bond_angstrom": 1.938}}, "largest_force_left_ev_angstrom": 0.052, "structure_from_learned_potential": {"lattice_angstrom": [[11.416, 0.0, 0.0], [0.0, 11.416, 0.0], [0.0, 0.0, 11.416]], "sites_fractional": [["Hf", 0.1757, 0.9081, 0.2965], ["O", 0.8128, 0.3201, 0.8515], ["O", 0.976, 0.5755, 0.4059], ["Hf", 0.7634, 0.1479, 0.912], ["O", 0.6764, 0.297, 0.0533], ["O", 0.9201, 0.4042, 0.0894], ["O", 0.4467, 0.1241, 0.5224], ["O", 0.9337, 0.1667, 0.9947], ["O", 0.2301, 0.2194, 0.6063], ["O", 0.8067, 0.1016, 0.239], ["O", 0.2069, 0.939, 0.1068], ["O", 0.3129, 0.3276, 0.8031], ["O", 0.4834, 0.4135, 0.976], ["O", 0.5992, 0.2028, 0.8551], ["Ta", 0.9124, 0.3502, 0.6862], ["Hf", 0.0526, 0.033, 0.0414], ["O", 0.2227, 0.5288, 0.9128], ["O", 0.3442, 0.0836, 0.8061], ["Hf", 0.3408, 0.9807, 0.536], ["Hf", 0.2751, 0.4623, 0.2832], ["O", 0.8062, 0.4717, 0.6385], ["Hf", 0.087, 0.8308, 0.5903], ["Hf", 0.9898, 0.4508, 0.2633], ["O", 0.8138, 0.8609, 0.2968], ["O", 0.62, 0.9463, 0.2793], ["O", 0.1289, 0.4161, 0.3699], ["O", 0.5877, 0.4091, 0.2279], ["Ta", 0.5804, 0.5587, 0.3066], ["O", 0.451, 0.9729, 0.1042], ["O", 0.792, 0.7032, 0.4474], ["O", 0.2877, 0.032, 0.3625], ["O", 0.4834, 0.7209, 0.0675], ["Hf", 0.3825, 0.7238, 0.407], ["Hf", 0.9312, 0.7394, 0.3225], ["O", 0.0754, 0.78, 0.2079], ["Ta", 0.6339, 0.6813, 0.0128], ["O", 0.422, 0.6766, 0.7681], ["O", 0.1376, 0.5064, 0.1599], ["Ta", 0.3628, 0.2639, 0.5231], ["Hf", 0.3048, 0.3856, 0.9642], ["O", 0.2474, 0.8307, 0.4714], ["Hf", 0.4994, 0.2852, 0.1291], ["Hf", 0.2491, 0.9243, 0.7981], ["Ta", 0.351, 0.8333, 0.0768], ["O", 0.6651, 0.0474, 0.0198], ["O", 0.3424, 0.3323, 0.3779], ["Hf", 0.7484, 0.4368, 0.132], ["O", 0.0193, 0.3961, 0.5725], ["O", 0.7023, 0.5222, 0.9777], ["Ta", 0.5354, 0.8105, 0.7385], ["Hf", 0.9888, 0.3294, 0.9401], ["Hf", 0.457, 0.0071, 0.2793], ["Hf", 0.8059, 0.5315, 0.4773], ["O", 0.238, 0.6074, 0.4024], ["O", 0.0273, 0.2447, 0.7729], ["O", 0.7251, 0.7998, 0.0631], ["O", 0.5521, 0.4806, 0.7538], ["O", 0.9976, 0.4647, 0.8126], ["O", 0.2425, 0.7062, 0.0682], ["O", 0.4093, 0.1955, 0.0089], ["O", 0.946, 0.9161, 0.636], ["O", 0.3397, 0.828, 0.2555], ["O", 0.4345, 0.3837, 0.5971], ["O", 0.9504, 0.0915, 0.4759], ["O", 0.6263, 0.7223, 0.8563], ["O", 0.1863, 0.979, 0.6361], ["O", 0.2364, 0.5294, 0.664], ["Ta", 0.0861, 0.6545, 0.0935], ["O", 0.4962, 0.1685, 0.2538], ["O", 0.6366, 0.5078, 0.4495], ["O", 0.3405, 0.3747, 0.1456], ["O", 0.437, 0.6231, 0.5421], ["O", 0.6809, 0.6051, 0.1807], ["O", 0.8084, 0.0564, 0.7757], ["O", 0.1568, 0.7786, 0.761], ["O", 0.3706, 0.8821, 0.9191], ["O", 0.9384, 0.6179, 0.1837], ["O", 0.0389, 0.8471, 0.4138], ["O", 0.4692, 0.897, 0.4415], ["O", 0.8149, 0.4479, 0.3093], ["O", 0.1301, 0.03, 0.8815], ["O", 0.5699, 0.953, 0.8085], ["Hf", 0.7529, 0.9534, 0.1481], ["Hf", 0.1145, 0.601, 0.798], ["O", 0.1555, 0.2757, 0.9654], ["O", 0.3893, 0.8828, 0.676], ["O", 0.0479, 0.655, 0.6155], ["O", 0.4162, 0.575, 0.2877], ["Hf", 0.6682, 0.8484, 0.4293], ["O", 0.0285, 0.6698, 0.9447], ["Hf", 0.622, 0.3848, 0.8755], ["Hf", 0.2036, 0.1981, 0.7856], ["Ta", 0.8483, 0.0485, 0.6133], ["Hf", 0.4869, 0.0633, 0.9246], ["O", 0.5625, 0.7208, 0.3558], ["O", 0.979, 0.2751, 0.2837], ["O", 0.062, 0.0434, 0.2356], ["O", 0.7285, 0.9902, 0.5246], ["Hf", 0.123, 0.5285, 0.5159], ["O", 0.8366, 0.2229, 0.6164], ["O", 0.6191, 0.7968, 0.6031], ["Ta", 0.4122, 0.5399, 0.6776], ["Ta", 0.9434, 0.1255, 0.3179], ["O", 0.9147, 0.9432, 0.0645]]}, "structure_after_r2scan": {"lattice_angstrom": [[11.426, 0.183, 0.106], [0.183, 11.445, 0.291], [0.106, 0.291, 11.299]], "sites_fractional": [["Hf", 0.1732, 0.9005, 0.2887], ["O", 0.8303, 0.315, 0.862], ["O", 0.9776, 0.5804, 0.4065], ["Hf", 0.7873, 0.1388, 0.9322], ["O", 0.6877, 0.2948, 0.0588], ["O", 0.926, 0.4076, 0.0966], ["O", 0.434, 0.1185, 0.5237], ["O", 0.9594, 0.1794, 0.0039], ["O", 0.2298, 0.2519, 0.6104], ["O", 0.8, 0.1008, 0.2273], ["O", 0.2045, 0.931, 0.0988], ["O", 0.3384, 0.3559, 0.7931], ["O", 0.5029, 0.4206, 0.9738], ["O", 0.6211, 0.2099, 0.8554], ["Ta", 0.9087, 0.3417, 0.6936], ["Hf", 0.0478, 0.0253, 0.0345], ["O", 0.2349, 0.5438, 0.9081], ["O", 0.3431, 0.0913, 0.8104], ["Hf", 0.3363, 0.9756, 0.5215], ["Hf", 0.2749, 0.4687, 0.2797], ["O", 0.7895, 0.4622, 0.6685], ["Hf", 0.0872, 0.8353, 0.5863], ["Hf", 0.9907, 0.4485, 0.2731], ["O", 0.8078, 0.8631, 0.3006], ["O", 0.6091, 0.9362, 0.2716], ["O", 0.1327, 0.4149, 0.3785], ["O", 0.5962, 0.3973, 0.2419], ["Ta", 0.5898, 0.545, 0.3236], ["O", 0.44, 0.9666, 0.0796], ["O", 0.7904, 0.6994, 0.4575], ["O", 0.28, 0.0262, 0.346], ["O", 0.4889, 0.7174, 0.0696], ["Hf", 0.3834, 0.7149, 0.4069], ["Hf", 0.9283, 0.7392, 0.3247], ["O", 0.056, 0.7937, 0.1937], ["Ta", 0.6421, 0.6783, 0.0186], ["O", 0.4204, 0.6601, 0.7654], ["O", 0.1335, 0.5007, 0.1605], ["Ta", 0.3645, 0.2677, 0.5168], ["Hf", 0.3236, 0.4022, 0.9638], ["O", 0.2449, 0.8253, 0.4697], ["Hf", 0.5096, 0.2893, 0.1308], ["Hf", 0.2428, 0.9363, 0.7887], ["Ta", 0.3482, 0.8213, 0.0675], ["O", 0.6558, 0.0533, 0.0236], ["O", 0.3392, 0.3238, 0.3646], ["Hf", 0.7534, 0.4311, 0.1395], ["O", 0.9823, 0.4196, 0.561], ["O", 0.7164, 0.521, 0.9812], ["Ta", 0.5198, 0.8001, 0.7465], ["Hf", 0.0024, 0.3458, 0.9461], ["Hf", 0.4459, 0.9964, 0.2573], ["Hf", 0.8158, 0.5267, 0.4989], ["O", 0.2303, 0.6109, 0.3925], ["O", 0.0426, 0.262, 0.7749], ["O", 0.729, 0.7986, 0.0626], ["O", 0.5554, 0.4683, 0.746], ["O", 0.0024, 0.4787, 0.818], ["O", 0.2468, 0.6906, 0.1013], ["O", 0.4191, 0.2119, 0.0043], ["O", 0.9408, 0.9151, 0.6399], ["O", 0.3414, 0.8251, 0.2516], ["O", 0.4435, 0.3851, 0.5759], ["O", 0.9296, 0.0812, 0.468], ["O", 0.6252, 0.713, 0.8579], ["O", 0.1819, 0.9866, 0.6207], ["O", 0.2273, 0.5246, 0.6624], ["Ta", 0.0841, 0.6587, 0.0976], ["O", 0.491, 0.1564, 0.243], ["O", 0.6476, 0.499, 0.4701], ["O", 0.3544, 0.3915, 0.1423], ["O", 0.4239, 0.6147, 0.5464], ["O", 0.6801, 0.596, 0.1846], ["O", 0.8076, 0.0577, 0.7852], ["O", 0.153, 0.7897, 0.7542], ["O", 0.3383, 0.8373, 0.905], ["O", 0.9386, 0.6194, 0.1876], ["O", 0.036, 0.8443, 0.4076], ["O", 0.4662, 0.889, 0.4338], ["O", 0.8166, 0.4524, 0.3217], ["O", 0.1277, 0.0405, 0.8776], ["O", 0.5471, 0.9403, 0.8231], ["Hf", 0.7428, 0.9489, 0.1487], ["Hf", 0.1169, 0.6114, 0.7946], ["O", 0.1754, 0.2986, 0.9569], ["O", 0.3833, 0.8871, 0.6733], ["O", 0.0487, 0.6621, 0.613], ["O", 0.4251, 0.5602, 0.3054], ["Hf", 0.6593, 0.842, 0.4348], ["O", 0.0371, 0.6834, 0.9454], ["Hf", 0.6445, 0.3888, 0.8719], ["Hf", 0.222, 0.2252, 0.791], ["Ta", 0.8367, 0.0418, 0.6172], ["Hf", 0.5031, 0.0833, 0.917], ["O", 0.567, 0.7087, 0.3621], ["O", 0.9752, 0.2721, 0.2899], ["O", 0.0534, 0.037, 0.2266], ["O", 0.7183, 0.9814, 0.5335], ["Hf", 0.1216, 0.5301, 0.5165], ["O", 0.8444, 0.2188, 0.6211], ["O", 0.6043, 0.7909, 0.6088], ["Ta", 0.4079, 0.5191, 0.6856], ["Ta", 0.9339, 0.1215, 0.3089], ["O", 0.8852, 0.9765, 0.0293]]}, "run_times": ["r²SCAN and HSE06 on the channel's crystal in our DFT code (8 atoms): 26 s on 16 vCPUs (Intel Xeon).", "melt, quench and vibrations of the glass with PET-MAD, 6 runs (104 atoms): 1,465 to 3,469 s each on 4 vCPUs (AMD EPYC, Intel Xeon).", "r²SCAN relaxation of the glass in our DFT code, 6 runs (104 atoms): 164 to 480 s each on 16 vCPUs (AMD EPYC).", "levels of the glass in our DFT code, once with HSE06 and twice with dielectric-dependent PBE0, 6 runs (104 atoms): 425 to 805 s each on 16 vCPUs (AMD EPYC, Intel Xeon).", "melt and quench of the insulator on the channel with PET-MAD, 10 runs (211 atoms): 622 to 1,787 s each on 16 vCPUs (AMD EPYC, Intel Xeon).", "r²SCAN relaxation of the stack in our DFT code, 10 runs (211 atoms): 132 to 311 s each on 16 vCPUs (AMD EPYC, Intel Xeon)."]}